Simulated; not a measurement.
{"formula": "CsBaSb", "space_group": "P6_3/mmc", "property": "Bader charges", "method": {"name": "r²SCAN+rVV10, with Bader's analysis of the density", "program": "our DFT code", "known_error": "In our tests on over 100 crystals, our DFT code's and VASP's mean charges of an element differed by 0.01 e in the median, and by about 0.3 e at most, in perchlorates, where our DFT code's match a calculation with all the electrons."}, "notes": ["A Bader charge is not an oxidation state: in a salt it's usually smaller, and in an alloy it also counts how the atoms share the space.", "Our own script averages the atoms' charges, and gives any maximum of the density on a bond between two like atoms of a non-metal or metalloid to those atoms.", "The values leave out spin–orbit coupling.", "The remaining notes are on the crystal's structure and ground state.", "Without spin–orbit coupling, a narrow gap in r²SCAN+rVV10 of a compound of Sb, Te, Hg or Tl can be too wide as well as too narrow."], "structure": {"cell": {"a": 6.172, "c": 7.514}, "sites": [["Cs", "2a", 0, 0, 0], ["Ba", "2c", "1/3", "2/3", 0.25], ["Sb", "2d", "1/3", "2/3", 0.75]], "relaxed_in": "r²SCAN+rVV10", "starting_structure": "a calculated one from the Alexandria database"}, "values": {"mean_charges_e": {"Cs": 0.62, "Ba": 1.26, "Sb": -1.87}, "mean_basin_volumes_Å3": {"Cs": 36.1, "Ba": 31.2, "Sb": 56.6}}, "ground_state": {"method": "r²SCAN+rVV10", "program": "our DFT code", "energy_above_hull_meV_per_atom": 0, "magnetic_order": "none"}, "run_times": {"this_property": ["Our DFT code, r²SCAN+rVV10 single point with Bader charges (6 atoms, 180 k-points): 11 s on 4 vCPUs (Intel Xeon)."]}}